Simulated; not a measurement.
{"material": "amorphous Hf₅₂Mg₃₀Ta₁₈ oxide", "family": "amorphous high-κ oxides", "design": {"base": "Hf", "second": "Mg", "second_percent": 30, "third": "Ta", "third_percent": 18, "fourth": null, "fourth_percent": 0, "nitrogen": 0}, "nominal_atomic_percent": {"Hf": 18.64, "Mg": 10.75, "O": 64.16, "Ta": 6.45}, "method": "One cell of this glass, which learned potentials quenched from the melt and DFT then relaxed. One cell's values scatter about the glass's. Springs kept the hot anions from pairing. So fast a quench leaves more disorder than a real glass has, and the composition may really crystallise or unmix. VASP then calculated the cells in r²SCAN+rVV10 at one k-point, without spin. A cell counts as relaxed if no force is over 0.15 eV/Å. A learned potential proposes how the ions follow a strain or a field, and directions in which it slides are pinned. That can leave one cell's modulus a fifth too high. The moduli are Voigt's averages, an upper bound. Neighbours are counted within 1.32 times the cation's usual distance to its three nearest anions, and their means are over the cations. The mean bond length averages each kind of bond's median. The formation energy is from the elements' crystals and molecules, whose runs had their own cutoff and k-meshes, with no correction. The electrons' responses are plain r²SCAN's. The spectrum is of independent electrons on a finer mesh, with the empty bands raised by HSE06's shift. Tauc's line is fitted where α is 30,000 to 200,000 per cm, and no gap is given where it ends well below the cells' lowest transitions. The index is at 633 nm, from ε∞ in a finite field, with that spectrum's dispersion.", "check_against_measurements": {"summary": "Against measurements on dense films and bulk glasses of oxides and oxynitrides, this method's mean error, and its root-mean-square error in a change, were: density 1% low and 5% (45 cases); Young's modulus 18% low and 21% (29 cases); index 1% high and 3% (34 cases); dielectric constant κ 3% low and 37% (76 cases); Tauc gap 13% low and 23% (31 cases, and 1 with no value). Over amorphous materials of all sorts, they were 1% high and 2% for 50 bond lengths, and 1% high and 13% for 53 coordination numbers. No formation energy or thermal conductivity was compared.", "properties": {"density": {"bar": "met", "least_change_taken_as_resolved": "12%"}, "Young's modulus": {"bar": "missed, with an error in a change of 21% (23% among films), against a bar of 11% and 64% for predicting no change", "least_change_taken_as_resolved": "26%"}, "refractive index": {"bar": "missed, with an error in a change of 4.1% among films, against a bar of 3.5% and 19% for predicting no change", "least_change_taken_as_resolved": "7%"}, "dielectric constant κ": {"bar": "missed, with an error in a change of 37% (45% among films), against a bar of 15% and 90% for predicting no change", "least_change_taken_as_resolved": "57%"}, "Tauc gap": {"bar": "missed, with an error in a change of 23%, against a bar of 9% and 39% for predicting no change", "least_change_taken_as_resolved": "26%"}, "mean bond length": {"bar": "missed, with an error in a change of 2.7% among films, against a bar of 2% and 22% for predicting no change", "least_change_taken_as_resolved": "4%"}, "mean coordination number": {"bar": "missed, with an error in a change of 13% (15% among films), against a bar of 10% and 69% for predicting no change", "least_change_taken_as_resolved": "17%"}}}, "atoms_in_the_cell": {"Hf": 18, "Mg": 10, "O": 66, "Ta": 8}, "density_g_per_cm3": 8.478, "youngs_modulus_gpa": 147.015, "mean_coordination": 6.306, "mean_bond_length_angstrom": 2.078, "formation_energy_ev_per_atom": -3.408, "static_dielectric_constant": 22.383, "refractive_index": 2.095, "tauc_gap_ev": 4.907, "bulk_modulus_gpa": 130.002, "shear_modulus_gpa": 56.048, "electronic_dielectric_constant": 4.251, "hse06_gap_between_levels_at_gamma_ev": 4.765, "failures": [], "structure_from_the_learned_potential": {"cubic_cell_side_angstrom": 10.537, "positions_angstrom": {"Hf": [[3.745, 6.818, 9.698], [8.135, 1.749, 2.362], [3.519, 9.637, 7.368], [6.201, 0.315, 5.138], [8.712, 9.307, 10.44], [8.638, 3.292, 5.22], [1.155, 4.16, 4.716], [9.627, 4.798, 2.11], [0.318, 10.031, 8.09], [6.412, 8.458, 8.3], [1.647, 2.103, 1.933], [8.447, 5.524, 8.664], [6.129, 0.997, 9.844], [1.231, 6.637, 7.109], [6.72, 5.429, 3.744], [10.197, 0.263, 4.704], [1.069, 4.532, 9.561], [9.405, 2.103, 9.872]], "Mg": [[3.65, 4.955, 1.802], [6.272, 3.921, 10.3], [3.444, 9.569, 0.685], [5.884, 9.572, 2.139], [2.82, 10.386, 4.459], [0.51, 7.407, 10.448], [0.58, 9.977, 1.714], [8.81, 7.882, 2.758], [3.843, 4.097, 8.457], [2.562, 1.602, 9.86]], "O": [[1.058, 9.418, 3.659], [4.859, 5.901, 4.706], [7.738, 6.962, 4.628], [4.494, 7.858, 7.864], [2.739, 5.765, 8.181], [6.709, 1.652, 6.598], [9.716, 4.761, 4.49], [7.941, 7.143, 7.328], [2.691, 5.248, 0.059], [4.9, 0.429, 0.867], [9.581, 9.901, 6.505], [2.695, 6.864, 2.904], [2.431, 8.082, 10.375], [8.009, 0.647, 0.634], [2.227, 0.488, 8.261], [3.475, 2.825, 1.171], [5.605, 6.727, 2.469], [1.747, 8.526, 7.562], [7.741, 5.201, 0.038], [5.054, 2.124, 4.409], [5.14, 5.538, 0.284], [8.338, 1.333, 4.483], [7.36, 10.047, 9.054], [5.365, 8.002, 10.312], [9.686, 3.961, 9.19], [6.386, 5.014, 8.45], [5.228, 4.005, 2.89], [9.099, 3.039, 1.121], [2.277, 3.028, 8.526], [6.597, 4.087, 5.36], [7.378, 8.545, 1.449], [0.671, 3.663, 2.757], [2.015, 0.367, 0.82], [10.034, 8.515, 1.233], [2.929, 4.277, 3.621], [10.494, 6.688, 3.065], [10.018, 8.536, 9.067], [6.362, 0.712, 3.008], [0.017, 2.344, 5.267], [6.944, 9.309, 6.428], [5.761, 8.95, 4.195], [0.795, 4.145, 6.834], [0.943, 2.694, 0.082], [1.436, 0.425, 5.883], [7.996, 6.119, 2.225], [7.512, 2.434, 9.105], [1.821, 6.017, 5.261], [7.926, 3.643, 3.237], [8.309, 4.036, 7.091], [0.031, 6.16, 8.605], [10.306, 1.007, 2.644], [4.895, 10.29, 8.682], [4.012, 8.958, 2.415], [7.729, 7.462, 9.706], [4.325, 0.045, 5.826], [5.118, 2.687, 9.057], [6.321, 2.484, 1.114], [8.87, 9.276, 4.143], [2.664, 2.899, 5.581], [10.362, 1.624, 7.922], [3.102, 1.231, 3.093], [3.061, 8.384, 5.052], [10.407, 7.517, 5.741], [0.11, 5.559, 0.599], [10.196, 0.218, 9.981], [4.649, 3.828, 6.772]], "Ta": [[1.368, 2.231, 6.961], [1.307, 7.48, 4.007], [4.85, 2.03, 2.358], [6.468, 3.343, 7.409], [8.533, 8.205, 5.813], [6.683, 6.73, 0.725], [4.359, 3.857, 4.852], [4.397, 7.709, 3.81]]}}, "structure_relaxed_by_dft": {"cubic_cell_side_angstrom": 10.529, "positions_angstrom": {"Hf": [[3.733, 6.819, 9.7], [8.12, 1.758, 2.352], [3.508, 9.62, 7.347], [6.205, 0.313, 5.127], [8.7, 9.302, 10.433], [8.634, 3.289, 5.221], [1.152, 4.15, 4.705], [9.615, 4.795, 2.093], [0.325, 10.024, 8.093], [6.395, 8.454, 8.29], [1.644, 2.103, 1.915], [8.44, 5.524, 8.664], [6.132, 0.99, 9.832], [1.234, 6.624, 7.097], [6.723, 5.426, 3.75], [10.19, 0.272, 4.696], [1.058, 4.529, 9.527], [9.406, 2.098, 9.864]], "Mg": [[3.637, 4.932, 1.79], [6.272, 3.911, 10.299], [3.445, 9.561, 0.681], [5.866, 9.559, 2.142], [2.817, 10.377, 4.452], [0.501, 7.4, 10.435], [0.584, 9.965, 1.697], [8.793, 7.877, 2.761], [3.861, 4.107, 8.46], [2.622, 1.617, 9.857]], "O": [[1.054, 9.417, 3.655], [4.846, 5.889, 4.708], [7.737, 6.957, 4.626], [4.478, 7.839, 7.864], [2.741, 5.766, 8.169], [6.72, 1.639, 6.596], [9.713, 4.762, 4.509], [7.937, 7.143, 7.327], [2.674, 5.253, 0.057], [4.902, 0.426, 0.861], [9.58, 9.9, 6.498], [2.696, 6.851, 2.912], [2.418, 8.083, 10.368], [8.004, 0.655, 0.622], [2.239, 0.496, 8.255], [3.472, 2.822, 1.148], [5.599, 6.728, 2.48], [1.736, 8.523, 7.56], [7.739, 5.191, 0.052], [5.057, 2.126, 4.403], [5.134, 5.526, 0.286], [8.326, 1.336, 4.471], [7.357, 10.034, 9.044], [5.352, 8.001, 10.314], [9.669, 3.957, 9.18], [6.372, 4.994, 8.463], [5.225, 3.998, 2.881], [9.102, 3.033, 1.121], [2.298, 3.032, 8.521], [6.592, 4.087, 5.358], [7.364, 8.542, 1.449], [0.661, 3.661, 2.751], [2.026, 0.37, 0.811], [10.016, 8.501, 1.238], [2.923, 4.252, 3.604], [10.482, 6.677, 3.052], [10.004, 8.526, 9.052], [6.346, 0.708, 2.999], [0.015, 2.347, 5.275], [6.938, 9.304, 6.424], [5.76, 8.95, 4.187], [0.802, 4.153, 6.854], [0.944, 2.69, 0.061], [1.442, 0.432, 5.877], [7.986, 6.117, 2.227], [7.504, 2.437, 9.096], [1.813, 6.001, 5.249], [7.926, 3.647, 3.24], [8.302, 4.051, 7.085], [0.019, 6.158, 8.584], [10.305, 1.007, 2.636], [4.902, 10.257, 8.663], [3.992, 8.96, 2.421], [7.718, 7.452, 9.696], [4.331, 0.047, 5.816], [5.1, 2.669, 9.074], [6.332, 2.482, 1.117], [8.848, 9.281, 4.141], [2.666, 2.907, 5.586], [10.361, 1.621, 7.927], [3.103, 1.23, 3.084], [3.052, 8.383, 5.071], [10.415, 7.524, 5.727], [0.096, 5.556, 0.582], [10.199, 0.209, 9.992], [4.653, 3.802, 6.772]], "Ta": [[1.378, 2.234, 6.972], [1.291, 7.476, 4.008], [4.845, 2.031, 2.361], [6.474, 3.33, 7.407], [8.53, 8.212, 5.817], [6.674, 6.724, 0.729], [4.353, 3.862, 4.856], [4.387, 7.702, 3.815]]}}, "run_times": ["melt and quench on the learned potential PET-MAD-S 1.6 (with VASP's single points, to correct its pressure), 6 runs (97 to 102 atoms): 3,431 to 6,330 s each on 4 vCPUs (AMD EPYC, Intel Xeon).", "r²SCAN+rVV10 relaxation in VASP, 6 runs (97 to 102 atoms): 468 to 736 s each on 16 vCPUs (AMD EPYC).", "r²SCAN response to a field in VASP, 4 runs (100 to 102 atoms): 932 to 1,422 s each on 16 vCPUs (AMD EPYC).", "r²SCAN+rVV10 force constants in VASP, 4 runs (100 to 102 atoms): 506 to 686 s each on 16 vCPUs (AMD EPYC, Intel Xeon).", "r²SCAN+rVV10 elastic constants in VASP, 6 runs (97 to 102 atoms): 700 to 1,247 s each on 16 vCPUs (AMD EPYC, Intel Xeon).", "HSE06 levels in VASP, 4 runs (100 to 102 atoms): 177 to 257 s each on 16 vCPUs (AMD EPYC, Intel Xeon).", "r²SCAN optical spectrum in VASP, 4 runs (100 to 102 atoms): 532 to 1,078 s each on 16 vCPUs (AMD EPYC, Intel Xeon)."]}